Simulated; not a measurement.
{"formula": "Li3Mg5PbSb3", "space_group": "R3m", "property": "spin–orbit splittings at the band edges", "method": {"name": "r²SCAN with spin–orbit coupling", "program": "dft", "known_error": "In our tests on 11 semiconductors with no atom heavier than tellurium, r²SCAN's split-off energies were typically 5% under the measured ones (in Carrier and Wei, arXiv:cond-mat/0403409), while its gaps are usually too narrow, and its spin splittings have had only one test against measurement (Sakano et al., arXiv:1205.3005)."}, "notes": ["The bands, and so the gap, were made self-consistent with spin–orbit coupling, with no atom moved.", "Coordinates of k are in the reciprocal axes of the conventional cell.", "The remaining notes are on the crystal's structure and ground state.", "Without spin–orbit coupling, the gap in r²SCAN+rVV10 of a compound of Pb, Bi or Po can be far wider than the real one, as it is in PbTe and Bi₂Te₃.", "With spin–orbit coupling a gap in r²SCAN+rVV10 is usually too narrow, so it needn't be nearer the real one than the gap without."], "caution": "Some of these results are doubtful; see the notes after them.", "values": {"r²SCAN_gap_without_the_coupling_eV": 0.62, "r²SCAN_gap_with_the_coupling_eV": 0.18, "valence_top_at": "Γ", "conduction_bottom_at": "zone-boundary point k = (0, 0.5, 1)", "valence_spin_splitting_meV": 0, "valence_spin_splitting_coefficient_α_eV_Å": "under 0.05", "conduction_spin_splitting_meV": 0, "conduction_spin_splitting_coefficient_α_eV_Å": "under 0.05"}, "structure": {"cell": {"a": 4.716, "c": 46.178}, "sites": [["Li", "3a", 0, 0, 0], ["Li", "3a", 0, 0, 0.2507], ["Li", "3a", 0, 0, 0.5014], ["Mg", "3a", 0, 0, 0.1259], ["Mg", "3a", 0, 0, 0.3743], ["Mg", "3a", 0, 0, 0.6255], ["Mg", "3a", 0, 0, 0.7499], ["Mg", "3a", 0, 0, 0.8766], ["Pb", "3a", 0, 0, 0.0628], ["Sb", "3a", 0, 0, 0.3121], ["Sb", "3a", 0, 0, 0.563], ["Sb", "3a", 0, 0, 0.8142]], "relaxed_in": "r²SCAN+rVV10", "starting_structure": "a calculated one, made by putting other elements into a structure from the Materials Project or the Crystallography Open Database and relaxing it with the learned potential PET-OMat"}, "ground_state": {"method": "r²SCAN+rVV10", "program": "dft", "energy_above_hull_meV_per_atom": 8, "magnetic_order": "none"}, "notes_on_the_results": {"notes": ["In so narrow a gap the coupling may have inverted the bands, which this calculation doesn't check.", "Without the coupling, neither edge is a threefold level that lies clear of the other bands, so no split-off energy is given.", "Spins at the valence edge: the band's two branches lie within 1 meV of each other. Near Γ they have no splitting that is linear in k, or one with a coefficient under 0.05 eV Å.", "Spins at the conduction edge: the band's two branches lie within 1 meV of each other. Near the zone-boundary point k = (0, 0.5, 1) they have no splitting that is linear in k, or one with a coefficient under 0.05 eV Å. The fit gives about 0.028, which is too small to be resolved here."]}, "run_times": {"this_property": ["r²SCAN single point, 2 runs (12 atoms): 7 s (49 k-points) and 16 s (128 k-points) on 4 vCPUs (Intel Xeon).", "r²SCAN single point with band energies (12 atoms, 100 k-points, bands at 59 k-points): 10 s on 16 vCPUs (Intel Xeon).", "r²SCAN single point with band energies (12 atoms, 100 k-points, bands at 8 k-points): 12 s on 4 vCPUs (Intel Xeon).", "r²SCAN+SOC single point with band energies (12 atoms, 64 k-points, with a search for the band edges over many further k-points): 49 s on 16 vCPUs (Intel Xeon).", "Together these used 18 vCPU-minutes."]}}